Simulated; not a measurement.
{"formula": "Y2W2O7", "space_group": "C2/m", "property": "effective masses", "method": {"name": "r²SCAN+U without spin–orbit coupling or phonons, as the bare bands' conductivity masses, averaged over each edge's carriers at 300 K", "program": "The DFT code and BoltzTraP2 26.3.1"}, "notes": ["A carrier's mass is the harmonic mean over directions.", "The distance to the next band is the least at one k-point, among the states within 0.1 eV of the edge.", "Spin–orbit coupling on its heavy atoms can change the masses markedly.", "The moments are held in their order, which a real crystal may have lost at 300 K. Another order, even of nearly the same energy, can halve or double a heavy mass.", "Values are capped at 50 mₑ. A heavier mass is only rough, and the interpolation's noise can make it far too light.", "These masses can depend strongly on the U, and with the same U two codes differed by a quarter in one of our tests. Real carriers in such a crystal may hop as small polarons, which are left out.", "The remaining notes are on the crystal's structure and ground state.", "The gap in r²SCAN+U may be too narrow, but a U on Mo or W can also open a gap in a crystal that is really a metal.", "The magnetic orders were compared without spin–orbit coupling, which is strong on W, and can change which is lowest.", "r²SCAN+U can choose the wrong magnetic order, or give one to a crystal that really has none."], "caution": "Some of these results are doubtful; see the notes after them.", "structure": {"cell": {"a": 12.416, "b": 7.274, "c": 7.307, "beta": 123.97}, "sites": [["Y", "2a", 0, 0, 0], ["Y", "2c", 0, 0, 0.5], ["Y", "4e", 0.25, 0.25, 0], ["W", "2b", 0, 0.5, 0], ["W", "2d", 0, 0.5, 0.5], ["W", "4f", 0.25, 0.25, 0.5], ["O", "4i", 0.1243, 0, 0.8749], ["O", "4i", 0.1628, 0, 0.3929], ["O", "4i", 0.4094, 0, 0.1522], ["O", "8j", 0.1199, 0.2929, 0.1621], ["O", "8j", 0.1309, 0.2753, 0.6039]], "relaxed_in": "r²SCAN+U (U = 3 eV on W)", "starting_structure": "a calculated one from the Alexandria database"}, "values": {"electron_mass_mₑ": 3.3, "electron_masses_by_direction_mₑ": {"along b": 1.5, "at 19° from the normal to the ab plane": 4.3, "at 19° from a": "over 50"}, "electron_density_of_states_mass_mₑ": 3.7, "effective_density_of_conduction_states_at_300_K_per_cm3": 1.8e+20, "distance_to_the_next_conduction_band_of_its_spin_eV": 0.02, "hole_mass_mₑ": 4.0, "hole_masses_by_direction_mₑ": {"at 19° from the normal to the ab plane": 1.7, "along b": 6.9, "at 19° from a": "over 50"}, "hole_density_of_states_mass_mₑ": 5.6, "effective_density_of_valence_states_at_300_K_per_cm3": 3.3e+20, "distance_to_the_next_valence_band_of_its_spin_eV": 0.05}, "ground_state": {"method": "r²SCAN+U", "program": "dft", "energy_above_hull_meV_per_atom": 52, "magnetic_order": "antiferromagnetic", "kind_of_order_is_decided_in_this_method": false}, "notes_on_the_results": {"notes": ["Electrons: 1.47 mₑ along b, 4.32 at 19° from the normal to the ab plane and 130 at 19° from a, with a harmonic mean of 3.27. Their density-of-states mass, with all bands and valleys, is 3.70 mₑ. At the edge's own wavevector, the next band of its spin lies 0.16 eV higher. Among the states within 0.1 eV of the edge, that vertical distance falls to about 0.02 eV.", "Holes: 1.70 mₑ at 19° from the normal to the ab plane, 6.86 along b and 130 at 19° from a, with a harmonic mean of 4.04. Their density-of-states mass, with all bands and valleys, is 5.57 mₑ. At the edge's own wavevector, the next band of its spin lies 0.09 eV lower. Among the states within 0.1 eV of the edge, that vertical distance falls to about 0.05 eV.", "The magnetic cell is twice as large as the crystal's primitive cell. That folds the bands, so the next band can be the same one, brought from another wavevector.", "The remaining notes are on the crystal's structure and ground state.", "One compound that might be among its lowest competing phases, W₈O₂₁ (from the Materials Project, space group Pbam, with 116 atoms in its primitive cell), went uncalculated, so the energy above the hull may be too low.", "Another structure of this formula, one from the Materials Project in space group I4_1/a, lies 5 meV per atom below the crystal.", "The lowest calculated mixture of competing phases rests on the fitted energy of W, with which that metal's compounds are usually off by 0.1 eV for each of its atoms, and seldom by over 0.3. Alloys and other metal-rich compounds of W are left out in r²SCAN+U, and one of them might lower the mixture.", "The magnetic order is undecided, since the lowest states are too close to rank with confidence.", "In its magnetic order, a distortion shifts atoms by up to 0.05 Å, which is averaged out in the structure that is given.", "The ground state's band edges weren't searched for again with spin–orbit coupling, so its gap with that may be too wide."], "on_the_method": {"known_error": "We have no test on magnets or on bands as narrow as its electrons' and holes', whose masses depend strongly on the functional and the U, and whose real carriers often hop as small polarons."}}, "run_times": {"this_property": ["r²SCAN+U single point with band energies, 5 runs (44 atoms, 72 k-points, spin-polarised): from 1.9 min (bands at 32 k-points) to 8.8 min (bands at 320 k-points) on 16 vCPUs (AMD EPYC), summing to 30 min.", "BoltzTraP2, band interpolation and Boltzmann transport (44 atoms, 12 bands, 435 irreducible k-points): 5 s on 4 vCPUs (Intel Xeon).", "Together these used 8.1 vCPU-hours."]}}